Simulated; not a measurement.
{"formula": "Sc2TeS", "space_group": "R3m", "property": "electric field gradients and quadrupole couplings", "method": {"name": "r²SCAN", "program": "dft", "known_error": "In our tests on 74 crystals, 83 quadrupole couplings of various elements lay typically 10% from the measured ones, and within 25% four times in five, though small ones can be far off."}, "notes": ["The gradients are for atoms at rest. Vzz is the tensor's principal value of largest size. A coupling is the size of eQVzz/h, for the isotope's tabulated quadrupole moment Q (Stone, IAEA, INDC(NDS)-0833, 2021). A site's number counts its element's sites in the structure's order.", "Spin–orbit coupling is left out, which can move the gradients at and beside Te. In our tests it moved some heavy elements' by next to nothing, and Bi's in Bi₂Se₃ by over half."], "caution": "Some of these results are doubtful; see the notes after them.", "structure": {"cell": {"a": 3.809, "c": 20.165}, "sites": [["Sc", "3a", 0, 0, 0], ["Sc", "3a", 0, 0, 0.197], ["Te", "3a", 0, 0, 0.4306], ["S", "3a", 0, 0, 0.6013]], "relaxed_in": "r²SCAN", "starting_structure": "a calculated one from the Alexandria database"}, "values": {"sites": {"Sc1": {"Vzz_1e21_V_per_m2": -0.05, "asymmetry": 0.0, "Vzz_axis": "along c", "isotope": "45Sc", "quadrupole_coupling_size_MHz": 0.27, "highest_NQR_line_MHz": 0.058}, "Sc2": {"Vzz_1e21_V_per_m2": 0.29, "asymmetry": 0.0, "Vzz_axis": "along c", "isotope": "45Sc", "quadrupole_coupling_size_MHz": 1.56, "highest_NQR_line_MHz": 0.335}, "Te": {"Vzz_1e21_V_per_m2": 5.84, "asymmetry": 0.0}, "S": {"Vzz_1e21_V_per_m2": -1.83, "asymmetry": 0.0, "isotope": "33S", "quadrupole_coupling_size_MHz": 3.08, "highest_NQR_line_MHz": 1.54}}}, "ground_state": {"method": "r²SCAN", "program": "dft", "energy_above_hull_meV_per_atom": 41, "magnetic_order": "none"}, "notes_on_the_results": {"notes": ["At Te and S, a coarser mesh of k-points may change the gradient by up to a quarter, or by 0.04 × 10²¹ V/m² where it is small.", "The remaining notes are on the crystal's structure and ground state.", "The crystal lies 41 meV per atom above another structure of this formula, one built by analogy with a form of Sc₂CTe, in space group P6_3/mmc.", "The ground state's bands, in r²SCAN, touch or overlap only slightly, and that functional can close a real gap."]}, "run_times": {"this_property": ["r²SCAN single point with electric field gradients, 2 runs (4 atoms): 10 s (5,324 k-points) and 22 s (13,500 k-points) on 16 vCPUs (AMD EPYC)."]}}